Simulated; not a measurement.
{"formula": "Rb2KFeF6", "space_group": "Fm-3m", "property": "magnetic ordering temperature, exchange couplings and magnons", "method": {"name": "r²SCAN+U (U = 2.5 eV on Fe) fit to collinear orders' energies, with a classical Monte Carlo", "program": "The DFT code and UppASD 6.0.2", "known_error": "On oxides and fluorides with a U it was mostly too low, and came within a quarter of the measured ordering temperature for 7 of 9 in our first test but only 1 of 11 in a second, where it gave 0.1 to 2 times the measured one, and it was far too high for a ferromagnetic iodide."}, "notes": ["These values belong to the calculated collinear order, which may well not be the real one, and another order would have others.", "The couplings are from the energies of collinear orders, with the relaxed crystal held. 10 runs were made, in cells of up to 40 atoms. The k-meshes have 16 to 36 points.", "The model leaves out anisotropy, which can hold a collinear order against a small gain.", "The Curie–Weiss temperature is much rougher than an ordering temperature, and can have the wrong sign where couplings compete.", "A coupling's neighbours are the number of such pairs that an atom of its first site has, on average.", "With the same couplings, quantum spins S would have mean-field and Curie–Weiss temperatures (S + 1)/S times as large as these classical ones.", "With a U the couplings and magnons may still be too strong. Classical spins order too low, which can hide that in the temperature.", "The remaining notes are on the crystal's structure and ground state.", "In our tests on five chlorides and bromides, the gap in r²SCAN with a U was up to 1.5 eV too narrow. We have tested no fluoride, whose gap may be several eV too narrow.", "r²SCAN+U can choose the wrong magnetic order, or give one to a crystal that really has none."], "caution": "Some of these results are doubtful; see the notes after them.", "values": {"curie_temperature_K": null, "mean_field_temperature_K": null, "curie_weiss_temperature_K": -1.3, "model_keeps_the_order": false, "magnon_bandwidth_meV": null, "mean_spins_with_what_they_induce_μB": {"Fe": 5.0}, "chief_couplings": [{"pair": "Fe–Fe", "distance_Å": 6.27, "neighbours": 12, "J_meV": -0.01}, {"pair": "Fe–Fe", "distance_Å": 8.87, "neighbours": 6, "J_meV": -0.04}]}, "structure": {"cell": {"a": 8.872}, "sites": [["Rb", "8c", 0.25, 0.25, 0.25], ["K", "4a", 0, 0, 0], ["Fe", "4b", 0.5, 0.5, 0.5], ["F", "24e", 0.2814, 0, 0]], "relaxed_in": "r²SCAN+U (U = 2.5 eV on Fe)", "starting_structure": "a measured one from the Crystallography Open Database"}, "ground_state": {"method": "r²SCAN+U", "program": "dft", "energy_above_hull_meV_per_atom": 0, "magnetic_order": "ferromagnetic", "kind_of_order_is_decided_in_this_method": false}, "notes_on_the_results": {"notes": ["They are fitted to E = −Σ J e·e over pairs of unit vectors, so a positive J favours parallel spins. There are 2 couplings, out to 8.9 Å, which take in those of longer bonds. The fit misses the energies by 0.00 meV per spin, where those energies span 0.29 meV per spin. One of the orders lies 0.29 meV per spin below the calculated order.", "All of one atom's couplings add up to: Fe −0.34 meV.", "Cooled in UppASD, the model ends in a spiral or canted state, 0.29 meV per spin below this order. In that state the Fe–Fe pairs at 6.27 Å that are parallel in this order have a mean cosine of 0.00, and the Fe–Fe pairs at 8.87 Å that are parallel in this order have a mean cosine of −1.00.", "In a classical Monte Carlo (UppASD) the cooled state orders at 0.69 K, against 0.95 K in mean field. Since that state isn't the collinear order that was calculated, neither of its temperatures is given as a value. The order's stiffness depends on distant couplings, which stand in for all longer ones, so the Monte Carlo's figure is rough.", "The remaining notes are on the crystal's structure and ground state.", "The magnetic order is undecided, since the lowest states are too close to rank with confidence.", "The gap depends on the order: in r²SCAN+U and on the same k-points, another state, with opposed spins and no net moment, has a gap that is 0.12 eV wider."]}, "run_times": {"this_property": ["r²SCAN+U single point, 6 runs (spin-polarised): from 11 s (20 atoms, 32 k-points) to 24 s (40 atoms, 16 k-points) on 4 vCPUs (AMD EPYC), summing to 1.7 min.", "r²SCAN+U single point, 4 runs (40 atoms, spin-polarised): from 13 s to 15 s (both of those: 18 k-points) on 16 vCPUs (AMD EPYC), summing to 56 s.", "UppASD, classical Heisenberg Monte Carlo temperature scan with the model's ground state (1 spin and 9 couplings per cell, supercells of some thousands of spins): 28 s on 16 vCPUs (AMD EPYC).", "Together these used 29 vCPU-minutes."]}}